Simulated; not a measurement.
{"formula": "Ca2NiRh4As3", "space_group": "P-4m2", "property": "relaxed structure and formation energy", "method": {"name": "r²SCAN", "program": "dft", "known_error": "On magnetic metals in our tests, it missed measured formation enthalpies by 0.08 eV per atom and volumes by 2% on average. Its competing phases and elements may have used any of our builds. Put on one zero, their energies agreed within 0.13 meV per atom in nine of ten, but about one magnetic run in fifty ended in another state."}, "notes": ["A learned potential took the relaxation's first steps, and DFT finished it. No distortion of lower symmetry was looked for, except any that an order of spins or orbitals brings, so the crystal may be unstable against one.", "The hull is built from a list of measured and predicted phases of these elements, in the same method. Most of those were relaxed by a learned potential and then loosely by DFT, which in a few left the potential's cell as it was.", "In our tests the cohesive energies of 22 transition metals missed by 0.4 eV per atom on average, and a compound carries its elements' errors in proportion.", "The states at the Fermi level are averaged over about 0.1 eV.", "A label such as Rh1 counts that element's sites, in the structure's order.", "Our list of phases has no other structure of this formula, so none was compared.", "r²SCAN can give a metal moments that are too large, or that the real one lacks, and can choose the wrong order."], "structure": {"cell": {"a": 4.148, "c": 10.027}, "sites": [["Ca", "2g", 0, 0.5, 0.2414], ["Ni", "1a", 0, 0, 0], ["Rh", "1c", 0.5, 0.5, 0.5], ["Rh", "1d", 0, 0, 0.5], ["Rh", "2g", 0, 0.5, 0.8743], ["As", "1b", 0.5, 0.5, 0], ["As", "2g", 0, 0.5, 0.6373]], "relaxed_in": "r²SCAN", "before_relaxation": {"source": "a calculated one from the Alexandria database", "space_group": "P-4m2", "cell": {"a": 4.181, "c": 10.154}, "sites": [["Ca", "2g", 0, 0.5, 0.241], ["Ni", "1a", 0, 0, 0], ["Rh", "1c", 0.5, 0.5, 0.5], ["Rh", "1d", 0, 0, 0.5], ["Rh", "2g", 0, 0.5, 0.873], ["As", "1b", 0.5, 0.5, 0], ["As", "2g", 0, 0.5, 0.6367]]}}, "values": {"formation_energy_eV_per_atom": -0.759, "energy_above_hull_meV_per_atom": 43, "cohesive_energy_eV_per_atom": 4.68, "band_gap_eV": 0.0, "states_at_fermi_level_per_eV_per_atom": 0.51, "unenhanced_sommerfeld_coefficient_mJ_per_K2_per_mol_of_atoms": 1.2, "density_g_per_cm3": 7.46, "volume_Å3_per_atom": 17.25, "magnetic_order": "ferromagnetic", "kind_of_order_is_decided_in_this_method": true, "net_moment_μB_per_formula_unit": 1.0, "dimensions_of_bonding": 3, "is_polar": false, "nearest_neighbours_Å": {"Rh–As": 2.38, "Ni–Rh": 2.43, "Ca–Rh": 3.15}, "neighbours": {"Ca": "8 Rh (4 at 3.15 and 4 at 3.32 Å), 6 As (4 at 3.18 and 2 at 3.19 Å) and 2 Ni at 3.19 Å [CaAs₆ trigonal prism]", "Ni": "4 Rh at 2.43 Å, 4 As at 2.93 Å and 4 Ca at 3.19 Å", "Rh1 and Rh2": "4 As at 2.49 Å, 4 Rh at 2.93 Å and 4 Ca at 3.32 Å [RhAs₄ tetrahedron]", "Rh3": "3 As (1 at 2.38 and 2 at 2.43 Å), 2 Ni at 2.43 Å and 4 Ca at 3.15 Å", "As1": "4 Rh at 2.43 Å, 4 Ni at 2.93 Å and 4 Ca at 3.19 Å", "As2": "5 Rh (1 at 2.38 and 4 at 2.49 Å) and 4 Ca at 3.18 Å"}, "lowest_mixture_of_other_formulas": [{"formula": "Ca5Rh19As12", "space_group": "P-62m", "share_of_atoms": 0.692, "formation_energy_eV_per_atom": -0.804, "structure_is_by_analogy": true}, {"formula": "Ca3Rh2As2", "space_group": "Pbcm", "share_of_atoms": 0.121, "formation_energy_eV_per_atom": -1.043, "structure_is_from": "Alexandria"}, {"formula": "Ni", "share_of_atoms": 0.1}, {"formula": "Ca3As2", "space_group": "Pnma", "share_of_atoms": 0.086, "formation_energy_eV_per_atom": -1.376, "structure_is_from": "our own calculations"}], "energy_above_that_mixture_meV_per_atom": 43}, "notes_on_the_results": {"notes": ["Through its 6 As, Ca shares faces with 2 Ca, edges with 2 Ca, 2 Ni and 9 Rh, and corners with 8 Ca (Ca–As–Ca 125 to 135°), 4 Ni and 10 Rh. Through its 4 As, Ni shares edges with 4 Ca, 4 Ni and 4 Rh, and corners with 8 Ca, 4 Ni (Ni–As–Ni 180°) and 8 Rh. Through their 4 As, Rh1 and Rh2 each share edges with 4 Ca and 4 Rh, and corners with 8 Ca and 8 Rh (Rh–As–Rh 113 to 124°). Through its 3 As, Rh3 shares edges with 5 Ca and 2 Ni, and corners with 2 Ca, 4 Ni and 10 Rh (Rh–As–Rh 106 to 124°).", "The formation energy is relative to fcc Ca, ferromagnetic fcc Ni, fcc Rh and black As (not its usual form)."]}, "run_times": {"relaxation_and_ground_state": ["The learned potential PET-OMat, first guess at the structure, which DFT may not use (10 atoms): 7 s on 4 vCPUs (Intel Xeon).", "r²SCAN single point, 3 runs (10 atoms): from 16 s (256 k-points, light settings) to 27 s (256 k-points, spin-polarised, light settings) on 4 vCPUs (AMD EPYC), summing to 60 s.", "r²SCAN single point, 6 runs (spin-polarised): from 19 s (10 atoms, 576 k-points) to 93 s (40 atoms, 64 k-points, light settings) on 16 vCPUs (AMD EPYC), summing to 4.5 min.", "r²SCAN relaxation, 2 runs (spin-polarised): 19 s (10 atoms, 256 k-points, 5 steps) and 80 s (20 atoms, 288 k-points, 4 steps) on 16 vCPUs (AMD EPYC).", "r²SCAN single point, 2 runs (20 atoms, 128 k-points, spin-polarised, light settings): 46 to 58 s each on 16 vCPUs (AMD EPYC).", "r²SCAN single point with band energies (10 atoms, 576 k-points, bands at 144 k-points, spin-polarised): 49 s on 16 vCPUs (AMD EPYC).", "Together these used 2.4 vCPU-hours."]}}